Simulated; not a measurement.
{"formula": "Sc6P2Te3S", "space_group": "C2/m", "property": "band gap", "method": {"name": "HSE06, without phonons or spin–orbit coupling, but for the values that name the coupling", "program": "dft", "known_error": "In our tests HSE06 closed several narrow gaps, of up to 0.3 eV, and an optical one of 0.75 eV. A zero can also be false where the real crystal has a lower symmetry."}, "notes": ["The calculation keeps the crystal's symmetry, so it could miss a gap that needs orbitals or charges to order, or atoms to pair."], "structure": {"cell": {"a": 17.365, "b": 3.895, "c": 8, "beta": 105.56}, "sites": [["Sc", "4i", 0.1585, 0, 0.6118], ["Sc", "4i", 0.177, 0, 0.0583], ["Sc", "4i", 0.4882, 0, 0.2732], ["P", "4i", 0.3334, 0, 0.1671], ["Te", "2a", 0, 0, 0], ["Te", "4i", 0.3346, 0, 0.6656], ["S", "2c", 0, 0, 0.5]], "relaxed_in": "r²SCAN", "starting_structure": "a calculated one from the Alexandria database"}, "values": {"band_gap_eV": 0.0, "band_gap_with_spin_orbit_eV": 0.0}, "ground_state": {"method": "r²SCAN", "program": "dft", "energy_above_hull_meV_per_atom": 37, "band_gap_eV": 0.0, "band_gap_with_spin_orbit_eV": 0.0, "magnetic_order": "none"}, "notes_on_the_results": {"notes": ["When HSE06 is made self-consistent with spin–orbit coupling, there is still no gap."]}, "run_times": {"this_property": ["HSE06 single point with band energies (12 atoms, 80 k-points, bands at 10 k-points): 39 s on 16 vCPUs (AMD EPYC).", "r²SCAN+SOC single point with band energies (12 atoms, 108 k-points, with a search for the band edges over many further k-points): 37 s on 16 vCPUs (AMD EPYC).", "HSE06+SOC single point with band energies (12 atoms, 80 k-points, bands at 3 k-points): 3.3 min on 32 vCPUs (AMD EPYC).", "Together these used 2.1 vCPU-hours."]}}